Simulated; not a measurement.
{"material": "ZnO, as a (0001) film at -3% biaxial strain", "series": ["Wurtzites, in a cell of 48 formula units, as a film at -3% strain: the host changes", "ZnO, in a cell of 48 formula units, as a film: the strain changes"], "method": "Plane-wave PAW DFT in our DFT code, with static nuclei, in a neutral periodic cell of 48 formula units, Zn48O48. Structures were searched with the learned potential PET-MAD, which also proposed the steps, and relaxed on r²SCAN+rVV10's forces at the k-point (¼, ¼, ¼). Values in r²SCAN, PBEsol and LDA are each relaxed again in that functional, on its own lattice, and HSE06's are single points on the r²SCAN+rVV10 structures. Energies, gaps and charges are taken on four k-points that include Γ, after a search for lower electronic states, which also tries spin in the main method, and in the others if the gap is narrow. A gap is between the last filled and the first empty level there, a defect's included. The smooth cutoff is centred at 570 eV, or 510 eV in HSE06. The film is a bulk cell with no surfaces, whose plane is held at this strain from the same composition's stress-free wurtzite phase (positive is tensile). Its height is free. The RPA (with screening to 400 eV) is a single point on r²SCAN's orbitals, with the r²SCAN+rVV10 structures folded back to their small cells (8×8×5 k-points for 4 atoms). Coordinations are Hoppe's effective ones, with their weighted bond lengths. Uniform reversal is a climbing elastic band on which the columns of atoms along c are held in step. The atoms are otherwise free. A barrier is its top over the starting state. That top wasn't tested for a second unstable direction, so a lower way may lie beside it. The polarisation is half the charge that a reversal moves along c, by Berry phases. Those phases, and the images' and the reversed state's energies, are at (¼, ¼, ¼). The steepest slope is the field along c at which the band's own path would run downhill throughout. Nothing is relaxed in a field, so it only estimates the intrinsic coercive field. Real films switch by nuclei and moving walls, at lower fields. The free path holds no atoms, and its barrier depends on the cell's size. It was searched with PET-MAD, on which its way between the saddles rests. The other methods have only the saddle that is highest in the main one.", "known_errors": ["The checks against measurements give mean differences, for r²SCAN+rVV10 unless another method is named. Our marks were set beforehand. A value's is in brackets, and changes between compositions or stresses have to be within 50% of their size, with 80% going the right way.", "The polarisation, against the remanent one of AlScN, AlBN, AlYN, AlGdN, GaScN and ZnMgO films: 7% off on 15 values (mark 10%); the changes are 37% off; 6 of 6 go the right way. This met our marks.", "The steepest slope of a uniform reversal's energy against its polarisation, in stress-free cells, against alloy films' coercive fields: 4.0 times as large on 9 values (mark 50%). This missed our marks. In clamped AlScN it's 6 times. Films switch by nuclei and moving walls.", "That slope's relative changes, against those of coercive fields: the changes are 39% off; 12 of 14 go the right way. This met our marks.", "Barriers have no measured values. Other dopants weren't checked, nor the effects of vacancies.", "VASP's r²SCAN+rVV10 differs by 1% on 6 barriers (of 228 meV per formula unit on average).", "In undoped crystals, on 24 barriers (of 409 meV per formula unit on average), the differences from the RPA are 3% for r²SCAN+rVV10, 4% for r²SCAN, 8% for PBEsol, 4% for LDA and 2% for HSE06.", "The free path is searched twice, the second time harder, and the lower sound one is kept. ", "Our DFT code warns that the Berry phases' mesh is coarse, but 2×2×4 k-points changed 7 polarisations by 0.2% at most.", "Another quasi-random arrangement of the dopants changed 12 uniform barriers by 4% on average, and 19 meV per formula unit at most."], "starting_state": {"r²SCAN+rVV10": {"a_A": 3.129, "c_A": 5.355, "c_over_a": 1.712, "mean_u": 0.3638, "least_and_most_buckling_of_a_column_A": [0.73, 0.73], "volume_per_cation_site_A3": 22.7, "by_element": {"Zn": {"coordination": 4.0, "bond_A": 1.948, "bader_charge_e": 1.29}, "O": {"coordination": 4.0, "bond_A": 1.948, "bader_charge_e": -1.29}}, "mean_stress_in_the_plane_GPa": -6.9}, "gap_eV": {"r²SCAN+rVV10": 1.17, "HSE06": 2.52}}, "uniform_reversal": {"by the layered hexagonal structure": {"motion": "Each buckled layer flattens, and buckles the other way.", "barrier_meV_per_formula_unit": {"r²SCAN+rVV10": 469.0, "r²SCAN": 450.0, "PBEsol": 442.9, "LDA": 490.4, "HSE06": 489.0, "RPA@r²SCAN": 501.1}, "polarisation_uC_per_cm2": {"r²SCAN+rVV10": 99.2, "r²SCAN": 98.1, "PBEsol": 99.0, "LDA": 102.2}, "steepest_slope_as_a_field_there_and_back_MV_per_cm": {"r²SCAN+rVV10": [48.8, 48.7], "r²SCAN": [47.4, 47.4], "PBEsol": [46.6, 46.6], "LDA": [51.5, 51.5]}, "reversed_state's_energy_meV_per_formula_unit": {"r²SCAN+rVV10": 0.0, "r²SCAN": 0.0, "PBEsol": 0.0, "LDA": 0.0}, "r²SCAN+rVV10": {"anions'_mean_travel_against_the_cations_A": 1.459, "effective_charge_of_an_anion_over_that_travel_e": -1.93, "images": {"charge_switched_uC_per_cm2": [0.0, 8.3, 24.8, 45.3, 66.4, 84.2, 99.2, 115.4, 132.8, 152.6, 172.6, 189.5, 198.4], "energy_meV_per_formula_unit": [0.0, 21.0, 98.6, 233.0, 369.5, 447.1, 469.3, 443.6, 365.1, 236.5, 104.7, 22.8, 0.0], "largest_force_left_eV_per_A": 0.04}}, "top": {"r²SCAN+rVV10": {"a_A": 3.129, "c_A": 5.077, "c_over_a": 1.623, "mean_u": 0.5, "least_and_most_buckling_of_a_column_A": [0.0, 0.0], "volume_per_cation_site_A3": 21.52, "by_element": {"Zn": {"coordination": 3.0, "bond_A": 1.807, "bader_charge_e": 1.3}, "O": {"coordination": 3.0, "bond_A": 1.807, "bader_charge_e": -1.3}}, "mean_stress_in_the_plane_GPa": -40.0}, "gap_eV": {"r²SCAN+rVV10": 1.37, "HSE06": 2.85}}}}, "lowest_free_path_found": {"search": "PET-MAD relaxed 10 paths, towards 1 reversed state. The one that was kept, by its r²SCAN+rVV10 top, began as the route by the layered hexagonal structure, taken by single columns. It has 22 high summits in PET-MAD, of which r²SCAN+rVV10 refined 1.", "barrier_meV_per_formula_unit": {"r²SCAN+rVV10": 85.6, "r²SCAN": 77.6, "PBEsol": 74.5, "LDA": 84.5, "HSE06": 71.0}, "r²SCAN+rVV10": {"barrier_eV_per_cell": 4.11, "barrier_over_the_lowest_uniform_one": 0.18, "columns_at_the_top": {"under a fifth of the way": 17, "on their way": 1, "over four fifths of the way": 6}}, "top": {"r²SCAN+rVV10": {"a_A": 3.129, "c_A": 5.489, "c_over_a": 1.754, "mean_u": 0.4317, "least_and_most_buckling_of_a_column_A": [-0.76, 0.8], "volume_per_cation_site_A3": 23.26, "by_element": {"Zn": {"coordination": 3.9, "bond_A": 1.94, "bader_charge_e": 1.29}, "O": {"coordination": 3.9, "bond_A": 1.94, "bader_charge_e": -1.29}}, "mean_stress_in_the_plane_GPa": -8.4}, "gap_eV": {"r²SCAN+rVV10": 1.14, "HSE06": 2.51}}}, "changes": {"from": "ZnO, as a (0001) film at 0% biaxial strain", "the barrier to uniform reversal by the layered hexagonal structure, in meV per formula unit": {"r²SCAN+rVV10": 217.5, "r²SCAN": 200.9, "PBEsol": 195.9, "LDA": 221.6, "HSE06": 202.7, "RPA@r²SCAN": 223.0, "methods_agree_on_the_sign": "yes"}, "the barrier on the lowest free path found, in meV per formula unit": {"r²SCAN+rVV10": 16.1, "r²SCAN": 13.9, "PBEsol": 13.1, "LDA": 15.1, "HSE06": 10.6, "methods_agree_on_the_sign": "yes"}, "the polarisation that reverses by the layered hexagonal structure, in μC/cm²": {"r²SCAN+rVV10": 13.7, "r²SCAN": 13.2, "PBEsol": 13.4, "LDA": 14.1, "methods_agree_on_the_sign": "yes"}}, "r²SCAN+rVV10_structure_at_the_top_by_the_layered_hexagonal_structure": {"cell_A": [[9.386, 0.0, 0.0], [0.0, 10.838, 0.0], [0.0, 0.0, 10.154]], "fractional_positions": {"Zn": "0.0000 0.0000 0.9660; 0.1666 0.2500 0.9660; 0.0000 0.1667 0.2160; 0.1667 0.4167 0.2160; 0.0000 0.0000 0.4660; 0.1666 0.2500 0.4660; 0.0000 0.1667 0.7160; 0.1667 0.4167 0.7160; 0.0000 0.5000 0.9660; 0.1666 0.7500 0.9660; 0.0000 0.6667 0.2160; 0.1667 0.9167 0.2160; 0.0000 0.5000 0.4659; 0.1666 0.7500 0.4660; 0.0000 0.6667 0.7160; 0.1667 0.9167 0.7160; 0.3333 0.0000 0.9660; 0.5000 0.2500 0.9660; 0.3334 0.1667 0.2160; 0.5000 0.4167 0.2160; 0.3333 0.0000 0.4659; 0.5000 0.2500 0.4660; 0.3334 0.1667 0.7160; 0.5000 0.4167 0.7160; 0.3333 0.5000 0.9659; 0.5000 0.7500 0.9660; 0.3334 0.6667 0.2160; 0.5000 0.9167 0.2160; 0.3333 0.5000 0.4660; 0.5000 0.7500 0.4659; 0.3334 0.6667 0.7160; 0.5000 0.9167 0.7160; 0.6666 0.0000 0.9659; 0.8333 0.2500 0.9660; 0.6667 0.1667 0.2160; 0.8334 0.4167 0.2160; 0.6666 0.0000 0.4660; 0.8333 0.2500 0.4660; 0.6667 0.1667 0.7160; 0.8334 0.4167 0.7160; 0.6667 0.5000 0.9660; 0.8333 0.7500 0.9660; 0.6667 0.6667 0.2160; 0.8334 0.9167 0.2160; 0.6667 0.5000 0.4660; 0.8333 0.7500 0.4660; 0.6667 0.6667 0.7160; 0.8334 0.9167 0.7160", "O": "0.0001 0.0000 0.2160; 0.1667 0.2500 0.2159; 0.9999 0.1667 0.4659; 0.1666 0.4167 0.4659; 0.0001 0.0000 0.7159; 0.1667 0.2500 0.7159; 0.9999 0.1667 0.9659; 0.1666 0.4167 0.9659; 0.0001 0.5000 0.2159; 0.1667 0.7500 0.2159; 0.9999 0.6667 0.4659; 0.1666 0.9167 0.4659; 0.0001 0.5000 0.7159; 0.1667 0.7500 0.7159; 0.9999 0.6667 0.9659; 0.1666 0.9167 0.9659; 0.3334 0.0000 0.2159; 0.5001 0.2500 0.2159; 0.3333 0.1667 0.4659; 0.4999 0.4167 0.4659; 0.3334 0.0000 0.7159; 0.5001 0.2500 0.7159; 0.3333 0.1667 0.9659; 0.4999 0.4167 0.9659; 0.3334 0.5000 0.2160; 0.5001 0.7500 0.2159; 0.3333 0.6667 0.4659; 0.4999 0.9167 0.4659; 0.3334 0.5000 0.7159; 0.5001 0.7500 0.7159; 0.3333 0.6667 0.9659; 0.4999 0.9167 0.9659; 0.6667 0.0000 0.2159; 0.8334 0.2500 0.2159; 0.6666 0.1667 0.4659; 0.8333 0.4167 0.4659; 0.6667 0.0000 0.7159; 0.8334 0.2500 0.7159; 0.6666 0.1667 0.9659; 0.8333 0.4167 0.9659; 0.6667 0.5000 0.2159; 0.8334 0.7500 0.2159; 0.6666 0.6667 0.4659; 0.8333 0.9167 0.4659; 0.6667 0.5000 0.7159; 0.8334 0.7500 0.7159; 0.6666 0.6667 0.9659; 0.8333 0.9167 0.9659"}}, "run_times": ["one route's r²SCAN+rVV10 relaxations and elastic bands in our DFT code, with starts and steps from PET-MAD (96 atoms): 579 s on 4 vCPUs (AMD EPYC).", "a search for paths with PET-MAD, and its r²SCAN+rVV10 saddles in our DFT code (96 atoms): 2,042 s on 8 vCPUs (AMD EPYC).", "a search for paths with PET-MAD, and its r²SCAN+rVV10 saddles in our DFT code (96 atoms): 3,095 s on 16 vCPUs (AMD EPYC).", "r²SCAN+rVV10 single points in our DFT code, with a search for lower electronic states and Bader charges (96 atoms): 317 s on 8 vCPUs (AMD EPYC).", "the phases, bands and saddle relaxed again in r²SCAN, in our DFT code, with steps from PET-MAD (96 atoms): 896 s on 4 vCPUs (AMD EPYC).", "r²SCAN single points in our DFT code, with a search for lower electronic states (96 atoms): 97 s on 8 vCPUs (AMD EPYC).", "the phases, bands and saddle relaxed again in PBEsol, in our DFT code, with steps from PET-MAD (96 atoms): 584 s on 4 vCPUs (AMD EPYC).", "PBEsol single points in our DFT code, with a search for lower electronic states (96 atoms): 173 s on 8 vCPUs (AMD EPYC).", "the phases, bands and saddle relaxed again in LDA, in our DFT code, with steps from PET-MAD (96 atoms): 723 s on 4 vCPUs (AMD EPYC).", "LDA single points in our DFT code, with a search for lower electronic states (96 atoms): 43 s on 8 vCPUs (AMD EPYC).", "HSE06 single points in our DFT code, with a search for lower electronic states (96 atoms): 30 s on one H200.", "single point with r²SCAN, then the RPA, in our DFT code, 3 runs (4 atoms): 12 to 21 s each on one H200.", "r²SCAN+rVV10 single points in our DFT code, with a search for lower electronic states and Berry phases (96 atoms): 142 s on 8 vCPUs (AMD EPYC).", "r²SCAN single points in our DFT code, with a search for lower electronic states and Berry phases (96 atoms): 124 s on 8 vCPUs (AMD EPYC).", "PBEsol single points in our DFT code, with a search for lower electronic states and Berry phases (96 atoms): 100 s on 8 vCPUs (AMD EPYC).", "LDA single points in our DFT code, with a search for lower electronic states and Berry phases (96 atoms): 90 s on 8 vCPUs (AMD EPYC)."]}